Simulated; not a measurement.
{"fragment": "CH2CN", "formula": "C2H2N", "face": "CoSi₂(110)", "about": "Part of a network of reactions for the thermal atomic layer deposition of CoSi2 on itself. The slab was cut from the crystal at rev-vdW-DF2's lattice (a = 5.349 Å), and is 7.6 Å thick, with its lowest 60% of atoms held and Co and Si outermost. In rev-vdW-DF2 its surface energy is 16% above that of the lowest face that was tried, (111), at chemical potentials midway between those of the film's equilibria with its two neighbouring solids. In rev-vdW-DF2's tests of this slab with Cl, CO and an adatom, a finer k-mesh than the energies' moved an energy of adsorption by up to 0.03 eV (1.8%), a wider cell (where the site was the same) by 0.02 eV (1.3%), and more held layers by 0.03 eV (1.8%), where the percentages are of those energies' mean size.", "method": "Plane-wave PAW DFT. rev-vdW-DF2 made the structures and vibrations, from starts that learned potentials proposed, and r²SCAN+rVV10, optB88-vdW and RPBE are single points on those structures. optB88-vdW is close kin to rev-vdW-DF2, so their agreement shows little, and RPBE has no dispersion, so it binds large fragments too weakly. A star marks what is adsorbed. Each fragment is alone in its cell on a clean face, where a film that grows is crowded and rough. Energies are electronic, with no zero-point energy unless they say so. The slab is Co30Si60, with its lowest 54 atoms held, in a cell of 1.21 nm² by 22.5 Å, with a dipole correction. Its k-mesh is 2×2 shifted for structures and 3×3 shifted for energies, which are extrapolated from a Gaussian smearing of 0.2 eV. Each energy had a search for lower electronic states. rev-vdW-DF2's also tested for a magnet, and the other methods have spin only where it found one. Free molecules and solids were relaxed in rev-vdW-DF2 too, in cells and meshes of their own, and each method has one cutoff for them and the slab. Atoms count as bonded within 1.22 times the sum of their covalent radii plus 0.1 Å, and hollows of different stacking aren't told apart. Wavenumbers are with the slab held still, so by the reduced mass the stretch of a bond to one of its atoms is too low, by up to about half where that atom is much the lighter.", "search": "The learned potential PET-MAD relaxed 112 starts, which were made by docking it at random sites. It then tried 64 changes to the lowest. Another learned potential relaxed 144 more starts. DFT relaxed 5 of the proposed structures.", "known_errors": ["Against 9 binding energies of H, O and small molecules on Ru, Rh and Ir, derived from measurements, the mean absolute error was 0.33 eV (29% of the mean size) in rev-vdW-DF2, 0.49 (43%) in r²SCAN+rVV10, 0.33 (29%) in optB88-vdW and 0.29 (25%) in RPBE. In rev-vdW-DF2, all of them were too strong. RPBE's error is mostly that of NH₃ and two alkanes, which it binds too weakly or not at all. In rev-vdW-DF2, 7 differences between them of over 0.2 eV (0.61 on average) were 25% off, and 100% had the right sign. So rev-vdW-DF2 missed our pass mark (0.2 eV and 25%, with differences under 50% off and 85% right in sign). Trends between faces are barely tested. No measured case had a halogen, a precursor or a large ligand, or was on Mo or a compound.", "A random 75 early fragments were searched again, about three times as hard and from another seed. In rev-vdW-DF2 that found a state over 0.1 eV lower (3% of a mean formation energy) in 6 of them, by at most 0.8 eV. The larger ones among them had had about 50 to 65 starts on PET-MAD, where later ones have 112."], "first_starts_that_became_something_else_on_PET-MAD": {"cyclo[CCH2N]*": 2}, "formation_energy_eV": {"reaction": "2 CH4(g) + NH3(g) → CH2CN* + 4.5 H2(g)", "rev-vdW-DF2": 2.65, "r²SCAN+rVV10": 3.07, "optB88-vdW": 2.51, "RPBE": 3.66, "range": "1.15 eV, 39% of their mean size (0.56 eV without RPBE)", "signs": "agree"}, "in_rev-vdW-DF2": {"bonded": "C to 1 Si (×2); N to 2 Si", "bonds_to_the_slab_Å": {"C1–Si(s)": [1.97], "C4–Si(s)": [1.98], "N5–Si(s)": [1.85, 1.92]}, "own_bonds_Å": {"C1–H2": 1.1, "C1–H3": 1.1, "C1–C4": 1.47, "C4–N5": 1.33}, "bader_charge_e": -2.17, "bader_charges_e": {"C1": -0.56, "H2": 0.05, "H3": 0.04, "C4": -0.01, "N5": -1.69}, "work_function_eV": {"clean": 5.09, "with_it": 4.84}, "largest_move_of_a_slab_atom_Å": 0.63, "poses_and_their_eV_above_it_on_the_structures_mesh": [["C to 1 Si (×2); N to 2 Si", 0.0], ["C to 1 Si (×2); N to 1 Co and 1 Si", 0.05], ["C to 1 Si; C to 1 Co and 1 Si; N to 2 Si", 0.09]], "structure_Å": "C1 0.00 0.00 1.70; H2 0.01 -0.96 2.24; H3 0.48 0.79 2.30; C4 -1.33 0.33 1.17; N5 -1.72 1.58 0.95; Si(s) 0.93 -0.29 0.00; Si(s) -2.11 -1.12 0.07; Si(s) -3.20 1.98 -0.09; Si(s) -0.62 2.88 0.06"}, "run_times": ["a search for a fragment's poses with the learned potential PET-MAD (95 atoms): 913 s on 16 vCPUs (Intel Xeon).", "relaxations with a learned potential, and not DFT (95 atoms): 19 s on one shared H100.", "rev-vdW-DF2 relaxation of a slab, 6 runs (90 to 95 atoms): 25 to 345 s each on 16 vCPUs (AMD EPYC, Intel Xeon).", "rev-vdW-DF2 single point on a slab, with a search for lower electronic states, 4 runs (90 to 95 atoms): 28 to 485 s each on 16 vCPUs (AMD EPYC, Intel Xeon).", "r²SCAN+rVV10 single point on a slab, with a search for lower electronic states, 2 runs (90 to 95 atoms): 234 to 419 s each on 16 vCPUs (Intel Xeon).", "optB88-vdW single point on a slab, with a search for lower electronic states, 2 runs (90 to 95 atoms): 46 to 110 s each on 16 vCPUs (Intel Xeon).", "RPBE single point on a slab, with a search for lower electronic states, 2 runs (90 to 95 atoms): 50 to 84 s each on 16 vCPUs (Intel Xeon).", "rev-vdW-DF2 force constants of an adsorbate by finite differences in the DFT code (95 atoms): 525 s on 16 vCPUs (AMD EPYC)."]}